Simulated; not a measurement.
{"formula": "TlZnInI4", "space_group": "P2_1/m", "property": "orbital make-up of the electronic states", "method": {"name": "r²SCAN+rVV10, with Löwdin's projections of the states", "program": "our DFT code", "known_error": "In our tests on 61 crystals, our DFT code and VASP agreed within 0.05 eV on a centre and 1 point on a share nine times in ten, but another choice of orbitals often changes a share by 10 to 60% of itself, and typically moves a centre by 0.1 eV, or by 0.3 for an early metal's d and 0.7 for a metal's p."}, "notes": ["Our DFT code projects the states on free atoms' orbitals, made orthogonal by Löwdin's method, and our own script averages over energy, so counts and shares are approximate.", "A shell's centre is the mean energy of the middle 80% of its filled states, over all its element's atoms, and its marks are the means around their 10% and 90% points. Its count includes its share of the bonds, so a formally empty shell has one too.", "In our tests against measurement (in arXiv:1505.05245 and arXiv:2007.11150), r²SCAN put the d states of Zn and Cd 1.6 to 3.2 eV too high.", "Energies are from the valence-band top, and states are counted down to −17 eV. A shell may have gaps between its marks, so its centre is a mean and needn't be a level. Weight in a distant band can pull a mark far out, and the centre too.", "The shares of the highest filled and the lowest empty state are means over any states that are degenerate with them. Those within 0.3 eV can differ, since a flatter band nearby can outweigh that state.", "The rest of the states lies in shells that aren't named, such as most elements' outer s, or in no orbital, as between the atoms. Most metals' empty p shells aren't projected on, so their neighbours' counts and shares take in part of that weight.", "These states are calculated without spin–orbit coupling, which would split I 5p, In 5p and Tl 6p.", "The remaining notes are on the crystal's structure and ground state.", "Without spin–orbit coupling, the gap in r²SCAN+rVV10 of a halide of Tl or Pb is typically about 10% too narrow.", "With spin–orbit coupling a gap in r²SCAN+rVV10 is usually too narrow, so it needn't be nearer the real one than the gap without."], "structure": {"cell": {"a": 7.537, "b": 7.87, "c": 9.511, "beta": 108.51}, "sites": [["Tl", "2e", 0.2175, 0.25, 0.0495], ["Zn", "2e", 0.7811, 0.25, 0.2047], ["In", "2e", 0.2514, 0.25, 0.57], ["I", "2e", 0.5757, 0.25, 0.3773], ["I", "2e", 0.6023, 0.25, 0.9219], ["I", "4f", -0.0153, 0.0061, 0.7284]], "relaxed_in": "r²SCAN+rVV10", "starting_structure": "a calculated one from the Alexandria database"}, "values": {"filled_shells": {"Tl 6s": {"electrons_per_atom": 2.0, "centre_eV": -4.27, "lower_mark_eV": -5.1, "upper_mark_eV": -0.9}, "Tl 6p": {"electrons_per_atom": 1.0, "centre_eV": null, "lower_mark_eV": null, "upper_mark_eV": -1.1}, "Zn 3d": {"electrons_per_atom": 10.0, "centre_eV": -6.56, "lower_mark_eV": -6.6, "upper_mark_eV": -6.4}, "In 5s": {"electrons_per_atom": 2.0, "centre_eV": -2.64, "lower_mark_eV": -4.6, "upper_mark_eV": -0.3}, "In 5p": {"electrons_per_atom": 0.9, "centre_eV": null, "lower_mark_eV": null, "upper_mark_eV": -1.2}, "I 5p": {"electrons_per_atom": 5.4, "centre_eV": -1.84, "lower_mark_eV": -4.1, "upper_mark_eV": -0.7}}, "shares_within_0.3_eV_of_the_valence_band_top_percent": {"I 5p": 64, "In 5s": 28, "Tl 6s": 4, "Tl 6p": 1, "In 5p": 1, "Zn 3d": 1, "the rest": 2}, "shares_within_0.3_eV_of_the_conduction_band_bottom_percent": {"In 5p": 42, "Tl 6p": 14, "I 5p": 11, "the rest": 32}, "shares_of_the_highest_filled_state_percent": {"I 5p": 63, "In 5s": 26, "Tl 6s": 9, "Zn 3d": 1, "In 5p": 1, "the rest": 1}, "shares_of_the_lowest_empty_state_percent": {"In 5p": 48, "Tl 6p": 13, "I 5p": 6, "the rest": 32}}, "ground_state": {"method": "r²SCAN+rVV10", "program": "our DFT code", "energy_above_hull_meV_per_atom": 13, "magnetic_order": "none"}, "notes_on_the_results": {"notes": ["Part of Tl 6p lies far down, among the s bands, which pull its lower mark down to −12.3 eV, and can pull its centre too, which comes out at −3.76 eV, so neither is given as a value.", "Part of In 5p lies far down, among the s bands, which pull its lower mark down to −12.3 eV, and can pull its centre too, which comes out at −3.88 eV, so neither is given as a value."]}, "run_times": {"this_property": ["Our DFT code, r²SCAN+rVV10 single point with density of states (14 atoms, 48 k-points, 336-point k-mesh for the density of states): 76 s on 16 vCPUs (Intel Xeon)."]}}